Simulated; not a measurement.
{"formula": "Sr3Zn9In2", "space_group": "Immm", "property": "relaxed structure and formation energy", "method": {"name": "r²SCAN", "program": "dft", "known_error": "On alloys and other crystals with few anions or none in our tests, it missed measured formation enthalpies by 0.05 eV per atom and volumes by 1.5% on average. Its competing phases and elements may have used any of our builds. Put on one zero, their energies agreed within 0.13 meV per atom in nine of ten, but about one magnetic run in fifty ended in another state."}, "notes": ["A learned potential took the relaxation's first steps, and DFT finished it. No distortion of lower symmetry was looked for, except any that an order of spins or orbitals brings, so the crystal may be unstable against one.", "The hull is built from a list of measured and predicted phases of these elements, in the same method. Most of those were relaxed by a learned potential and then loosely by DFT, which in a few left the potential's cell as it was.", "The states at the Fermi level are averaged over about 0.1 eV.", "A label such as Sr1 counts that element's sites, in the structure's order.", "The formation energy is relative to fcc Sr (ferromagnetic in r²SCAN, unlike the real metal; the moments lower that metal by about 8 meV per Sr atom), hcp Zn and tetragonal In.", "Our list of phases has no other structure of this formula, so none was compared."], "structure": {"cell": {"a": 4.562, "b": 9.392, "c": 13.8}, "sites": [["Sr", "2a", 0, 0, 0], ["Sr", "4i", 0, 0, 0.2955], ["Zn", "2d", 0.5, 0, 0.5], ["Zn", "8l", 0, 0.2786, 0.1429], ["Zn", "8l", 0, 0.3607, 0.334], ["In", "4h", 0, 0.1956, 0.5]], "relaxed_in": "r²SCAN", "before_relaxation": {"source": "a guess, made by putting other elements into a known structure and scaling its cell", "space_group": "Immm", "cell": {"a": 4.505, "b": 10.022, "c": 13.465}, "sites": [["Sr", "2a", 0, 0, 0], ["Sr", "4i", 0, 0, 0.3035], ["Zn", "2d", 0.5, 0, 0.5], ["Zn", "8l", 0, 0.2832, 0.1365], ["Zn", "8l", 0, 0.3661, 0.3348], ["In", "4h", 0, 0.2008, 0.5]]}}, "values": {"formation_energy_eV_per_atom": -0.249, "energy_above_hull_meV_per_atom": 90, "cohesive_energy_eV_per_atom": 1.92, "band_gap_eV": 0.0, "states_at_fermi_level_per_eV_per_atom": 0.45, "unenhanced_sommerfeld_coefficient_mJ_per_K2_per_mol_of_atoms": 1.06, "density_g_per_cm3": 6.07, "volume_Å3_per_atom": 21.12, "magnetic_order": "none", "dimensions_of_bonding": 3, "is_polar": false, "nearest_neighbours_Å": {"Zn–Zn": 2.62, "Zn–In": 2.77, "Sr–Zn": 3.18}, "neighbours": {"Sr1": "12 Zn (4 at 3.28 and 8 at 3.49 Å) and 4 In at 3.66 Å", "Sr2": "14 Zn at 3.18 to 3.63 Å and 2 In at 3.37 Å", "Zn1": "4 Zn at 2.87 Å, 4 In at 2.93 Å and 4 Sr at 3.63 Å [cuboctahedron]", "Zn2": "4 Zn (2 at 2.65, 1 at 2.75 and 1 at 2.87 Å), 2 In at 3.03 Å and 4 Sr (2 at 3.20, 1 at 3.28 and 1 at 3.36 Å)", "Zn3": "4 Zn (1 at 2.62, 2 at 2.65 and 1 at 2.75 Å), 1 In at 2.77 Å and 5 Sr (2 at 3.18, 1 at 3.43 and 2 at 3.49 Å)", "In": "8 Zn (2 at 2.77, 2 at 2.93 and 4 at 3.03 Å), 4 Sr (2 at 3.37 and 2 at 3.66 Å) and 1 In at 3.67 Å"}, "lowest_mixture_of_other_formulas": [{"formula": "SrZn5", "space_group": "Pnma", "share_of_atoms": 0.771, "formation_energy_eV_per_atom": -0.26, "structure_is_from": "the Materials Project"}, {"formula": "SrIn2", "space_group": "P6_3/mmc", "share_of_atoms": 0.171, "formation_energy_eV_per_atom": -0.621, "structure_is_from": "the Materials Project"}, {"formula": "SrIn", "space_group": "Fdd2", "share_of_atoms": 0.057, "formation_energy_eV_per_atom": -0.564, "structure_is_from": "the Materials Project"}], "energy_above_that_mixture_meV_per_atom": 90}, "notes_on_the_results": {"notes": ["No lower state came from starting with parallel spins."]}, "run_times": {"relaxation_and_ground_state": ["The learned potential PET-MAD, first guess at the structure, which DFT may not use (14 atoms): 19 s on 4 vCPUs (AMD EPYC).", "r²SCAN single point, 2 runs (14 atoms): 22 s (135 k-points, light settings) and 34 s (45 k-points, spin-polarised) on 4 vCPUs (Intel Xeon).", "r²SCAN single point, 3 runs (14 atoms): from 14 s (288 k-points) to 20 s (135 k-points, spin-polarised, light settings) on 16 vCPUs (Intel Xeon), summing to 49 s.", "r²SCAN relaxation, 2 runs (14 atoms): 9 s (135 k-points, 7 steps) and 29 s (288 k-points, 6 steps) on 16 vCPUs.", "r²SCAN single point with band energies (14 atoms, 144 k-points, bands at 148 k-points): 15 s on 16 vCPUs (AMD EPYC).", "Together these used 32 vCPU-minutes."]}}